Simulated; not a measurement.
{"series": "The ions of Zr(OiPr)ₙ, in the gas", "what_changes": "the number of OiPr ligands, n", "about": "These values are gathered from the members' own records, and the series may have further members that aren't given here. A pair of members is compared in the methods that have both. The methods disagree on it if two put it in opposite orders, each by more than any stated margin, and it's otherwise too close to tell if one is within that margin. Signs are counted likewise. A percentage is null where the mean size is within the margin. Agreement between methods doesn't show that they're right.", "quantities": [{"quantity": "the vertical ionisation energy, in eV", "methods_and_checks": ["Single points in PySCF, in a triple-zeta basis with diffuse functions (quadruple zeta for CCSD(T)), on ωB97X-D3(BJ) structures, with a shared spin–orbit shift and, unless the value is vertical, zero-point energy. A member may never have been made. The check that follows covers only the members that are marked as within it. On 24 measured vertical ionisation energies of transition metals' compounds (d⁰ and d¹⁰ halides and oxides, metallocenes and two carbonyls), ωB97M-V is off by a mean of 0.22 eV (2.3%), which passes the limit of 5% that was set beforehand, as do its trends."], "members": [{"member": "Zr(OiPr)", "note": "In the reference determinant of B2GP-PLYP-D3(BJ), Zr(OiPr) is a mixture of spins (⟨S²⟩ is 0.95, against 0.75 for a pure doublet), which makes B2GP-PLYP-D3(BJ) less sure.", "ωB97M-V": 5.95, "PBE0-D3(BJ)": 5.69, "r²SCAN-D4": 5.66, "B2GP-PLYP-D3(BJ)": 5.82, "CCSD(T)": 6.07}, {"member": "Zr(OiPr)2", "note": "The methods disagree on the spin of Zr(OiPr)2: the triplet is lower in r²SCAN-D4, by up to 0.02 eV. The relaxed Zr(OiPr)2 is taken as the singlet in every method. In ωB97M-V, Zr(OiPr)2 is a mixture of spins (⟨S²⟩ is 0.46, against 0.00 for a pure singlet), and no energy is corrected for that.", "ωB97M-V": 5.77, "PBE0-D3(BJ)": 5.67, "r²SCAN-D4": 5.63, "B2GP-PLYP-D3(BJ)": 5.66}, {"member": "Zr(OiPr)3", "ωB97M-V": 5.87, "PBE0-D3(BJ)": 5.87, "r²SCAN-D4": 5.87, "B2GP-PLYP-D3(BJ)": 5.79}, {"member": "Zr(OiPr)4", "ωB97M-V": 9.34, "PBE0-D3(BJ)": 8.69, "r²SCAN-D4": 8.2, "B2GP-PLYP-D3(BJ)": 9.17}], "agreement": {"margin": 0.05, "all methods": {"on_each_member's_sign": {"agree": 4, "disagree": 0}, "on_each_pair's_order": {"agree": 4, "disagree": 1, "too_close_to_tell": 1}}, "PBE0-D3(BJ) against ωB97M-V": {"on_each_member's_sign": {"agree": 4, "disagree": 0}, "on_each_pair's_order": {"agree": 4, "disagree": 1, "too_close_to_tell": 1}, "mean_difference": -0.252, "mean_absolute_difference_as_percent_of_the_mean_size": 3.8, "mean_absolute_difference_in_changes_between_members_as_percent_of_their_mean_size": 19.6}, "r²SCAN-D4 against ωB97M-V": {"on_each_member's_sign": {"agree": 4, "disagree": 0}, "on_each_pair's_order": {"agree": 4, "disagree": 1, "too_close_to_tell": 1}, "mean_difference": -0.393, "mean_absolute_difference_as_percent_of_the_mean_size": 5.8, "mean_absolute_difference_in_changes_between_members_as_percent_of_their_mean_size": 33.1}, "B2GP-PLYP-D3(BJ) against ωB97M-V": {"on_each_member's_sign": {"agree": 4, "disagree": 0}, "on_each_pair's_order": {"agree": 5, "disagree": 0, "too_close_to_tell": 1}, "mean_difference": -0.122, "mean_absolute_difference_as_percent_of_the_mean_size": 1.8, "mean_absolute_difference_in_changes_between_members_as_percent_of_their_mean_size": 2.7}}}, {"quantity": "the adiabatic ionisation energy, in eV", "methods_and_checks": ["Single points in PySCF, in a triple-zeta basis with diffuse functions (quadruple zeta for CCSD(T)), on ωB97X-D3(BJ) structures, with a shared spin–orbit shift and, unless the value is vertical, zero-point energy. A member may never have been made. Each ion has the lowest form that any start reached. Other isomers weren't searched for, and may lie lower. The check that follows covers only the members that are marked as within it. On 23 measured adiabatic ionisation energies of transition metals' compounds (small oxides, carbonyls, Cp compounds and three monofluorides), ωB97M-V is off by a mean of 0.22 eV (2.9%), which passes the limit of 5% that was set beforehand, as do its trends."], "members": [{"member": "Zr(OiPr)", "note": "In the reference determinant of B2GP-PLYP-D3(BJ), Zr(OiPr) is a mixture of spins (⟨S²⟩ is 0.95, against 0.75 for a pure doublet), which makes B2GP-PLYP-D3(BJ) less sure.", "ωB97M-V": 5.9, "PBE0-D3(BJ)": 5.63, "r²SCAN-D4": 5.61, "B2GP-PLYP-D3(BJ)": 5.76, "CCSD(T)": 6.01}, {"member": "Zr(OiPr)2", "note": "The methods disagree on the spin of Zr(OiPr)2: the triplet is lower in r²SCAN-D4, by up to 0.02 eV. The relaxed Zr(OiPr)2 is taken as the singlet in every method. In ωB97M-V, Zr(OiPr)2 is a mixture of spins (⟨S²⟩ is 0.46, against 0.00 for a pure singlet), and no energy is corrected for that.", "ωB97M-V": 5.59, "PBE0-D3(BJ)": 5.46, "r²SCAN-D4": 5.43, "B2GP-PLYP-D3(BJ)": 5.44}, {"member": "Zr(OiPr)3", "ωB97M-V": 5.62, "PBE0-D3(BJ)": 5.58, "r²SCAN-D4": 5.59, "B2GP-PLYP-D3(BJ)": 5.55}, {"member": "Zr(OiPr)4", "ωB97M-V": 8.61, "PBE0-D3(BJ)": 8.41, "r²SCAN-D4": 8.25, "B2GP-PLYP-D3(BJ)": 8.64}], "agreement": {"margin": 0.05, "all methods": {"on_each_member's_sign": {"agree": 4, "disagree": 0}, "on_each_pair's_order": {"agree": 4, "disagree": 0, "too_close_to_tell": 2}}, "PBE0-D3(BJ) against ωB97M-V": {"on_each_member's_sign": {"agree": 4, "disagree": 0}, "on_each_pair's_order": {"agree": 4, "disagree": 0, "too_close_to_tell": 2}, "mean_difference": -0.16, "mean_absolute_difference_as_percent_of_the_mean_size": 2.5, "mean_absolute_difference_in_changes_between_members_as_percent_of_their_mean_size": 8.1}, "r²SCAN-D4 against ωB97M-V": {"on_each_member's_sign": {"agree": 4, "disagree": 0}, "on_each_pair's_order": {"agree": 4, "disagree": 0, "too_close_to_tell": 2}, "mean_difference": -0.21, "mean_absolute_difference_as_percent_of_the_mean_size": 3.3, "mean_absolute_difference_in_changes_between_members_as_percent_of_their_mean_size": 12.0}, "B2GP-PLYP-D3(BJ) against ωB97M-V": {"on_each_member's_sign": {"agree": 4, "disagree": 0}, "on_each_pair's_order": {"agree": 5, "disagree": 0, "too_close_to_tell": 1}, "mean_difference": -0.0825, "mean_absolute_difference_as_percent_of_the_mean_size": 1.5, "mean_absolute_difference_in_changes_between_members_as_percent_of_their_mean_size": 6.5}}}, {"quantity": "the adiabatic electron affinity, in eV", "methods_and_checks": ["Single points in PySCF, in a triple-zeta basis with diffuse functions (quadruple zeta for CCSD(T)), on ωB97X-D3(BJ) structures, with a shared spin–orbit shift and, unless the value is vertical, zero-point energy. A member may never have been made. Each ion has the lowest form that any start reached. Other isomers weren't searched for, and may lie lower. The check that follows covers only the members that are marked as within it. On 36 measured adiabatic electron affinities of transition metals' compounds (mostly oxides and carbonyls, with only two halides), ωB97M-V is off by a mean of 0.20 eV (9.8%), which passes the limit of 12% that was set beforehand, as do its trends."], "members": [{"member": "Zr(OiPr)", "note": "In the reference determinant of B2GP-PLYP-D3(BJ), Zr(OiPr) is a mixture of spins (⟨S²⟩ is 0.95, against 0.75 for a pure doublet), which makes B2GP-PLYP-D3(BJ) less sure. In the reference determinant of B2GP-PLYP-D3(BJ), Zr(OiPr)⁻ is a mixture of spins (⟨S²⟩ is 2.30, against 2.00 for a pure triplet), which makes B2GP-PLYP-D3(BJ) less sure.", "ωB97M-V": 0.33, "PBE0-D3(BJ)": 0.52, "r²SCAN-D4": 0.51, "B2GP-PLYP-D3(BJ)": 0.22, "CCSD(T)": 0.33}, {"member": "Zr(OiPr)2", "note": "The methods disagree on the spin of Zr(OiPr)2: the triplet is lower in r²SCAN-D4, by up to 0.02 eV. The relaxed Zr(OiPr)2 is taken as the singlet in every method. In ωB97M-V, Zr(OiPr)2 is a mixture of spins (⟨S²⟩ is 0.46, against 0.00 for a pure singlet), and no energy is corrected for that.", "ωB97M-V": 0.65, "PBE0-D3(BJ)": 0.56, "r²SCAN-D4": 0.55, "B2GP-PLYP-D3(BJ)": 0.65}, {"member": "Zr(OiPr)3", "ωB97M-V": 0.28, "PBE0-D3(BJ)": 0.2, "r²SCAN-D4": 0.19, "B2GP-PLYP-D3(BJ)": 0.29}, {"member": "Zr(OiPr)4", "note": "In ωB97M-V the anion lies above the neutral and a free electron, so it's at best metastable.", "ωB97M-V": -0.43, "PBE0-D3(BJ)": -0.45, "r²SCAN-D4": -0.29, "B2GP-PLYP-D3(BJ)": -0.54}], "agreement": {"margin": 0.05, "all methods": {"on_each_member's_sign": {"agree": 4, "disagree": 0}, "on_each_pair's_order": {"agree": 4, "disagree": 1, "too_close_to_tell": 1}}, "PBE0-D3(BJ) against ωB97M-V": {"on_each_member's_sign": {"agree": 4, "disagree": 0}, "on_each_pair's_order": {"agree": 4, "disagree": 0, "too_close_to_tell": 2}, "mean_difference": 0.0, "mean_absolute_difference_as_percent_of_the_mean_size": 22.5, "mean_absolute_difference_in_changes_between_members_as_percent_of_their_mean_size": 27.4}, "r²SCAN-D4 against ωB97M-V": {"on_each_member's_sign": {"agree": 4, "disagree": 0}, "on_each_pair's_order": {"agree": 4, "disagree": 0, "too_close_to_tell": 2}, "mean_difference": 0.0325, "mean_absolute_difference_as_percent_of_the_mean_size": 30.2, "mean_absolute_difference_in_changes_between_members_as_percent_of_their_mean_size": 32.5}, "B2GP-PLYP-D3(BJ) against ωB97M-V": {"on_each_member's_sign": {"agree": 4, "disagree": 0}, "on_each_pair's_order": {"agree": 5, "disagree": 0, "too_close_to_tell": 1}, "mean_difference": -0.0525, "mean_absolute_difference_as_percent_of_the_mean_size": 13.6, "mean_absolute_difference_in_changes_between_members_as_percent_of_their_mean_size": 14.3}}}, {"quantity": "the peak of the total cross section for ionisation by electrons, in Å²", "methods_and_checks": ["The binary-encounter-Bethe (BEB) model, on PySCF's Hartree–Fock orbitals with its threshold moved to DFT's ionisation energy, or on G₀W₀'s levels from ωB97X-D3(BJ). Both have core potentials beyond Ne. On 1 measured peak cross section of a transition metal's compound, BEB on Hartree–Fock's levels is off by 0.30 Å² (2.0%), but that is too few to judge."], "members": [{"member": "Zr(OiPr)", "note": "In the reference determinant of B2GP-PLYP-D3(BJ), Zr(OiPr) is a mixture of spins (⟨S²⟩ is 0.95, against 0.75 for a pure doublet), which makes B2GP-PLYP-D3(BJ) less sure.", "BEB on Hartree–Fock's levels": 15.0, "BEB on G₀W₀'s levels": 17.5}, {"member": "Zr(OiPr)2", "note": "The methods disagree on the spin of Zr(OiPr)2: the triplet is lower in r²SCAN-D4, by up to 0.02 eV. The relaxed Zr(OiPr)2 is taken as the singlet in every method. In ωB97M-V, Zr(OiPr)2 is a mixture of spins (⟨S²⟩ is 0.46, against 0.00 for a pure singlet), and no energy is corrected for that.", "BEB on Hartree–Fock's levels": 24.0, "BEB on G₀W₀'s levels": 27.3}, {"member": "Zr(OiPr)3", "BEB on Hartree–Fock's levels": 32.4, "BEB on G₀W₀'s levels": 37.5}, {"member": "Zr(OiPr)4", "BEB on Hartree–Fock's levels": 41.5, "BEB on G₀W₀'s levels": 47.6}], "agreement": {"BEB on G₀W₀'s levels against BEB on Hartree–Fock's levels": {"on_each_member's_sign": {"agree": 4, "disagree": 0}, "on_each_pair's_order": {"agree": 6, "disagree": 0}, "mean_difference": 4.25, "mean_absolute_difference_as_percent_of_the_mean_size": 15.1, "mean_absolute_difference_in_changes_between_members_as_percent_of_their_mean_size": 14.3}}}, {"quantity": "the mean static electronic polarisability, in Å³", "methods_and_checks": ["ωB97M-V without its VV10 term, in PySCF, with all electrons in x2c-TZVPPall and diffuse functions. The polarisability is the electronic part alone, from the dipole in small static fields. The check that follows covers only the members that are marked as within it. On 16 measured polarisabilities (of hydrides, halides, three metallocenes and OsO4), ωB97M-V is off by a mean of 0.31 Å³ (3.6%), which passes the limit of 6% that was set beforehand, as do its trends."], "members": [{"member": "Zr(OiPr)", "note": "In the reference determinant of B2GP-PLYP-D3(BJ), Zr(OiPr) is a mixture of spins (⟨S²⟩ is 0.95, against 0.75 for a pure doublet), which makes B2GP-PLYP-D3(BJ) less sure.", "ωB97M-V": 23.7}, {"member": "Zr(OiPr)2", "note": "The methods disagree on the spin of Zr(OiPr)2: the triplet is lower in r²SCAN-D4, by up to 0.02 eV. The relaxed Zr(OiPr)2 is taken as the singlet in every method. In ωB97M-V, Zr(OiPr)2 is a mixture of spins (⟨S²⟩ is 0.46, against 0.00 for a pure singlet), and no energy is corrected for that.", "ωB97M-V": 25.6}, {"member": "Zr(OiPr)3", "ωB97M-V": 27.1}, {"member": "Zr(OiPr)4", "ωB97M-V": 31.4}]}]}